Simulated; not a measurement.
{"formula": "Rb3USb3Se8", "space_group": "R-3m", "property": "refractive index and optical absorption", "method": {"name": "r²SCAN+rVV10 by independent particles, moved to HSE06's gap, without excitons, local fields, phonons or spin–orbit coupling", "program": "dft", "known_error": "We have no test on magnets, and in our tests on 54 other crystals with direct gaps over 1.2 eV, it missed the refractive index measured below the gap by 3% on average."}, "notes": ["Spin–orbit coupling, which is left out, splits a partly filled f shell, and may change the gap and this spectrum markedly.", "The onsets share the error of HSE06's gap. We have no test on such magnets, and in our tests on four magnetic dioxides of actinides HSE06 missed the measured gap by 0.3 eV on average.", "The remaining notes are on the crystal's structure and ground state.", "A partly filled 5f shell has several states in r²SCAN, and a calculation can end in one that is up to 0.1 eV per atom above the lowest, with another gap and another ranking of the magnetic orders.", "The ground state's moments on uranium are the spins alone, without the orbital moments that spin–orbit coupling brings. The real moments on uranium, and their order, may be quite different, or they may vanish.", "r²SCAN puts the filled 5f levels of uranium too high and the empty ones too low, so the real gap may be much wider than r²SCAN's.", "With spin–orbit coupling a gap in r²SCAN+rVV10 is usually too narrow, so it needn't be nearer the real one than the gap without.", "r²SCAN+rVV10 can choose the wrong magnetic order, or give one to a crystal that really has none."], "caution": "Some of these results are doubtful; see the notes after them.", "structure": {"cell": {"a": 8.349, "c": 24.1}, "sites": [["Rb", "9d", 0.5, 0, 0.5], ["U", "3a", 0, 0, 0], ["Sb", "9e", 0.5, 0, 0], ["Se", "6c", 0, 0, 0.2667], ["Se", "18h", 0.1649, 0.8351, 0.0648]], "relaxed_in": "r²SCAN+rVV10", "starting_structure": "a calculated one from the Alexandria database"}, "values": {"refractive_index_at_long_wavelengths": 2.77, "electronic_permittivity": 7.66, "refractive_index_at_589_nm": 3.13, "refractive_index_at_589_nm_by_polarisation": {"across c": 3.3, "along c": 2.74}, "birefringence_at_long_wavelengths": 0.373, "birefringence_at_589_nm": 0.573, "abbe_number": null, "onset_of_direct_absorption_at_1_per_μm_eV": 2.22, "onset_above_band_gap_eV": 0.77, "onset_of_direct_absorption_at_10_per_μm_eV": 2.9, "direct_absorption_at_589_nm_per_μm": 0.33, "efficiency_of_an_ideal_solar_cell_0.5_μm_thick_by_direct_absorption_percent": 12.7}, "ground_state": {"method": "r²SCAN+rVV10", "program": "dft", "energy_above_hull_meV_per_atom": 27, "magnetic_order": "antiferromagnetic"}, "notes_on_the_results": {"notes": ["Every transition is moved up by 0.82 eV, which makes the least direct gap 1.61 eV, as in HSE06. The band gap in HSE06 is 1.45 eV, and without phonons nothing is absorbed between the two.", "The transition across r²SCAN+rVV10's least direct gap is forbidden or nearly so: its Kane energy 2|p|²/m is under 0.01 eV. The first transition at that point whose mean Kane energy is 1 eV or more lies 1.09 eV higher.", "Direct absorption that is under 1 per μm, but can still matter in a thick piece, begins at the least direct gap of 1.61 eV.", "Some polarisation reaches 1 per μm at 2.03 eV, and at 2.68 eV all of them do, a spread of 0.65 eV. By axis, it is first reached at 2.17 eV across c and 2.68 eV along c. In between, the strongest absorption falls back to 0.56 per μm, at 2.12 eV.", "Up to 9 eV, the mean ε₂, smoothed by 0.1 eV, has a peak of 16 at 4.0 eV.", "Light of 589 nm lies above the direct gap, so the index there is the real part of a complex one, which we haven't tested and which can change fast with the wavelength. The mean index rises by 0.3520 from 656 to 486 nm, for an Abbe number of 6.1, which doesn't count, since the crystal absorbs at or near those wavelengths.", "Sunlight (AM1.5G) offers 30.9 mA/cm² above the band gap of 1.45 eV, of which a film 500 nm thick on a mirror, with no reflection at its front, absorbs 12.2 by direct transitions. With only the radiative loss of a perfect absorber with that gap, a film's efficiency would be 12.7%. That is as uncertain as the absorption near the edge.", "The shift exceeds the gap that it corrects, so the strength of the absorption near the edge is uncertain. Where that absorption is strong, the index is uncertain too, even at long wavelengths. In a magnet one shift for all transitions is crude, and those within an ion's own shell, which colour many such crystals, are missing. Its magnetic order, with its orbitals, has less symmetry than the given structure, and so adds to any difference between polarisations. Domains, or warmth, would average that part out. With uranium, spin–orbit coupling could lower the edge by anything from almost nothing to about 1.2 eV, and no value from this spectrum is corrected for that. If p, d or f levels of uranium and Sb form a band edge, spin–orbit coupling mixes them, which can brighten a weak or forbidden transition, though not one that parity forbids, and can shrink the spread between polarisations. r²SCAN+rVV10 misplaces the f levels of uranium, so the transitions from or to them are unreliable.", "The order of its spins splits polarisations that the given structure makes alike, so the spread of the onsets is unsure, and the birefringence may owe something to that order.", "The remaining notes are on the crystal's structure and ground state.", "In its magnetic order, a distortion shifts atoms by up to 0.02 Å, which is averaged out in the structure that is given.", "The ground state's band edges weren't searched for again with spin–orbit coupling, so its gap with that may be too wide."]}, "run_times": {"this_property": ["HSE06 single point with band energies, with its SCF unconverged (30 atoms, 8 k-points, bands at 4 k-points, spin-polarised): 2.7 min on 32 vCPUs (AMD EPYC).", "HSE06 single point with band energies, 2 runs (30 atoms, 8 k-points, bands at 4 k-points, spin-polarised): 31 to 39 min each on 32 vCPUs (AMD EPYC).", "PBEsol+U single point, 2 runs (30 atoms, 4 k-points, spin-polarised): 23 s to 4.9 min each on 4 vCPUs (AMD EPYC).", "PBEsol+U search for the lowest filling of the orbitals (30 atoms, 4 k-points, spin-polarised, light settings): 3.8 min on 16 vCPUs (AMD EPYC).", "r²SCAN+rVV10 single point with independent-particle optics, with its SCF unconverged, 2 runs (30 atoms, 48 k-points, 191 empty bands, spin-polarised): 4.7 to 8.5 min each on 16 vCPUs (AMD EPYC).", "r²SCAN+rVV10 single point with independent-particle optics (30 atoms, 48 k-points, 191 empty bands, k·p interpolation between the k-points, spin-polarised): 61 min on 32 vCPUs (AMD EPYC).", "r²SCAN+rVV10 single point with independent-particle optics (30 atoms, 48 k-points, 1 k-point for the optics, 73 empty bands, spin-polarised): 45 min on 16 vCPUs (AMD EPYC).", "Together these used 88 vCPU-hours."]}}